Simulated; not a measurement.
{"formula": "Sc4ZrIn2", "space_group": "P-1", "property": "relaxed structure and formation energy", "method": {"name": "r²SCAN", "program": "dft", "known_error": "On alloys and other crystals with few anions or none in our tests, it missed measured formation enthalpies by 0.05 eV per atom and volumes by 1.5% on average. Its competing phases and elements may have used any of our builds. Put on one zero, their energies agreed within 0.13 meV per atom in nine of ten, but about one magnetic run in fifty ended in another state."}, "notes": ["A learned potential took the relaxation's first steps, and DFT finished it. No distortion of lower symmetry was looked for, except any that an order of spins or orbitals brings, so the crystal may be unstable against one.", "The hull is built from a list of measured and predicted phases of these elements, in the same method. Most of those were relaxed by a learned potential and then loosely by DFT, which in a few left the potential's cell as it was.", "In our tests the cohesive energies of 22 transition metals missed by 0.4 eV per atom on average, and a compound carries its elements' errors in proportion.", "The states at the Fermi level are averaged over about 0.1 eV.", "A label such as Sc1 counts that element's sites, in the structure's order.", "The formation energy is relative to hcp Sc (ferromagnetic in r²SCAN, unlike the real metal; the moments lower that metal by about 40 meV per Sc atom), ω-Zr (lower in r²SCAN than its usual form) and tetragonal In.", "Our list of phases has no other structure of this formula, so none was compared."], "caution": "Some of these results are doubtful; see the notes after them.", "values": {"formation_energy_eV_per_atom": -0.308, "energy_above_hull_meV_per_atom": 101, "cohesive_energy_eV_per_atom": 4.11, "band_gap_eV": 0.0, "states_at_fermi_level_per_eV_per_atom": 0.67, "unenhanced_sommerfeld_coefficient_mJ_per_K2_per_mol_of_atoms": 1.57, "density_g_per_cm3": 5.08, "volume_Å3_per_atom": 23.37, "magnetic_order": "antiferromagnetic", "kind_of_order_is_decided_in_this_method": false, "net_moment_μB_per_formula_unit": 0.0, "dimensions_of_bonding": 3, "is_polar": false, "nearest_neighbours_Å": {"Sc–In": 2.97, "Zr–In": 3.03}, "neighbours": {"Sc1": "4 In at 3.03 to 3.13 Å, 7 Sc at 3.20 to 3.67 Å and 2 Zr at 3.27 and 3.39 Å", "Sc2": "4 In at 2.97 to 3.31 Å, 6 Sc at 3.08 to 3.41 Å and 1 Zr at 3.10 Å", "Sc3": "3 In (1 at 3.02, 1 at 3.23 and 1 at 3.33 Å), 7 Sc at 3.08 to 3.62 Å and 2 Zr at 3.10 and 3.60 Å", "Sc4": "5 In (4 at 3.01 to 3.20 and 1 at 3.82 Å), 2 Zr at 3.14 and 3.48 Å and 7 Sc at 3.17 to 3.82 Å", "Zr": "4 In at 3.03 to 3.58 Å, 2 Zr at 3.07 Å and 7 Sc at 3.10 to 3.60 Å", "In1": "9 Sc (8 at 2.97 to 3.33 and 1 at 3.82 Å) and 2 Zr at 3.08 and 3.28 Å", "In2": "7 Sc at 2.98 to 3.31 Å, 1 In at 3.01 Å and 2 Zr at 3.03 and 3.58 Å"}, "lowest_mixture_of_other_formulas": [{"formula": "Sc2In", "space_group": "P6_3/mmc", "share_of_atoms": 0.835, "formation_energy_eV_per_atom": -0.477, "structure_is_from": "the Materials Project"}, {"formula": "ScZr8", "space_group": "P6/mmm", "share_of_atoms": 0.135, "formation_energy_eV_per_atom": -0.02, "structure_is_by_analogy": true}, {"formula": "Zr3In", "space_group": "Pm-3m", "share_of_atoms": 0.03, "formation_energy_eV_per_atom": -0.298, "structure_is_from": "the Materials Project"}], "energy_above_that_mixture_meV_per_atom": 101}, "structure": {"cell": {"a": 6.114, "b": 7.853, "c": 7.892, "alpha": 118.36, "beta": 95.38, "gamma": 95.92}, "sites": [["Sc", "2i", 0.0311, 0.2567, 0.4254], ["Sc", "2i", 0.2129, 0.4598, 0.1865], ["Sc", "2i", 0.2982, 0.5831, 0.8603], ["Sc", "2i", 0.428, 0.1381, 0.7158], ["Zr", "2i", 0.2542, 0.0199, 0.0143], ["In", "2i", 0.0465, 0.8166, 0.2266], ["In", "2i", 0.4723, 0.7117, 0.5857]], "relaxed_in": "r²SCAN", "before_relaxation": {"source": "a calculated one from the Alexandria database", "space_group": "P-1", "cell": {"a": 6.098, "b": 7.851, "c": 8.087, "alpha": 118.46, "beta": 95.96, "gamma": 100.37}, "sites": [["Sc", "2i", 0.0445, 0.2696, 0.3993], ["Sc", "2i", 0.1667, 0.4136, 0.106], ["Sc", "2i", 0.3345, 0.5921, 0.8212], ["Sc", "2i", 0.4001, 0.1484, 0.7398], ["Zr", "2i", 0.2564, 0.005, 0.0405], ["In", "2i", 0.0974, 0.8393, 0.3046], ["In", "2i", 0.4373, 0.6967, 0.5226]]}}, "notes_on_the_results": {"notes": ["The crystal's relaxation moved far from the starting structure.", "The magnetic order is undecided, since the lowest states are too close to rank with confidence. DFT often gives a metal weak moments that the real one lacks, so this one's may not be real."]}, "run_times": {"relaxation_and_ground_state": ["The learned potential PET-MAD, first guess at the structure, which DFT may not use (14 atoms): 17 s on 4 vCPUs (AMD EPYC).", "r²SCAN single point, 31 runs: from 21 s (14 atoms, 175 k-points, light settings) to 3.7 min (14 atoms, 288 k-points, spin-polarised) on 16 vCPUs, summing to 45 min.", "r²SCAN relaxation, 4 runs: from 11 s (14 atoms, 120 k-points, 2 steps) to 7.7 min (14 atoms, 288 k-points, spin-polarised, 8 steps) on 16 vCPUs (AMD EPYC), summing to 11 min.", "r²SCAN single point with band energies (28 atoms, 144 k-points, bands at 208 k-points, spin-polarised): 3.7 min on 16 vCPUs (AMD EPYC).", "Together these used 16 vCPU-hours."]}}